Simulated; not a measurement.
{"formula": "MgHf3Pt2", "space_group": "Pmc2_1", "property": "relaxed structure and formation energy", "method": {"name": "r²SCAN", "program": "our DFT code", "known_error": "On alloys and other crystals with few anions or none in our tests, it missed measured formation enthalpies by 0.05 eV per atom and volumes by 1.5% on average. Its competing phases and elements may have used any of our builds. Put on one zero, their energies agreed within 0.13 meV per atom in nine of ten, but about one magnetic run in fifty ended in another state."}, "notes": ["A learned potential took the relaxation's first steps, and DFT finished it. No distortion of lower symmetry was looked for, except any that an order of spins or orbitals brings, so the crystal may be unstable against one.", "The values with spin–orbit coupling rest on a further run, with no atom moved. All the others leave it out. In our tests on six compounds, our DFT code and VASP differed by 0.01 eV per atom on average in the coupling's effect on the formation energy.", "The hull is built from a list of measured and predicted phases of these elements, in the same method. Most of those were relaxed by a learned potential and then loosely by DFT, which in a few left the potential's cell as it was.", "In our tests the cohesive energies of 22 transition metals missed by 0.4 eV per atom on average, and a compound carries its elements' errors in proportion.", "The states at the Fermi level are averaged over about 0.1 eV.", "A label such as Hf1 counts that element's sites, in the structure's order.", "The formation energy is relative to hcp Mg, hcp Hf and fcc Pt.", "Our list of phases has no other structure of this formula, so none was compared."], "values": {"formation_energy_eV_per_atom": -0.823, "energy_above_hull_meV_per_atom": 28, "cohesive_energy_eV_per_atom": 6.18, "band_gap_eV": 0.0, "states_at_fermi_level_per_eV_per_atom": 0.59, "unenhanced_sommerfeld_coefficient_mJ_per_K2_per_mol_of_atoms": 1.39, "density_g_per_cm3": 13.17, "volume_Å3_per_atom": 19.97, "magnetic_order": "none", "formation_energy_with_spin_orbit_eV_per_atom": -0.833, "band_gap_with_spin_orbit_eV": 0.0, "states_at_fermi_level_with_spin_orbit_per_eV_per_atom": 0.55, "dimensions_of_bonding": 3, "is_polar": true, "nearest_neighbours_Å": {"Hf–Pt": 2.64, "Mg–Pt": 2.76}, "neighbours": {"Mg": "5 Pt (1 at 2.76, 2 at 3.00 and 2 at 3.25 Å), 6 Hf (3 at 3.17, 2 at 3.19 and 1 at 3.26 Å) and 2 Mg at 3.48 Å", "Hf1": "4 Pt (1 at 2.64, 2 at 2.68 and 1 at 2.70 Å), 2 Mg at 3.17 and 3.26 Å and 6 Hf (2 at 3.22, 2 at 3.26 and 2 at 3.29 Å)", "Hf2": "4 Pt (1 at 2.64, 1 at 2.70 and 2 at 2.79 Å), 4 Hf (1 at 3.17, 2 at 3.29 and 1 at 3.39 Å) and 4 Mg (2 at 3.17 and 2 at 3.19 Å)", "Hf3": "5 Pt (1 at 2.71, 2 at 2.93 and 2 at 3.22 Å) and 8 Hf at 3.17 to 3.47 Å", "Pt1": "8 Hf at 2.64 to 3.22 Å and 1 Mg at 2.76 Å", "Pt2": "5 Hf at 2.64 to 2.71 Å and 4 Mg (2 at 3.00 and 2 at 3.25 Å)"}, "lowest_mixture_of_other_formulas": [{"formula": "Hf2Pt", "space_group": "Fd-3m", "share_of_atoms": 0.5, "formation_energy_eV_per_atom": -0.846, "structure_is_by_analogy": true}, {"formula": "MgHfPt", "space_group": "Pnma", "share_of_atoms": 0.5, "formation_energy_eV_per_atom": -0.855, "structure_is_by_analogy": true}], "energy_above_that_mixture_meV_per_atom": 28}, "structure": {"cell": {"a": 4.511, "b": 8.08, "c": 6.575}, "sites": [["Mg", "2a", 0, 0.0698, 0], ["Hf", "2a", 0, 0.3202, 0.3714], ["Hf", "2b", 0.5, 0.1664, 0.6819], ["Hf", "2b", 0.5, 0.4305, 0.0391], ["Pt", "2a", 0, 0.356, 0.7699], ["Pt", "2b", 0.5, 0.1583, 0.2799]], "relaxed_in": "r²SCAN", "before_relaxation": {"source": "a calculated one from the Alexandria database", "space_group": "Pmc2_1", "cell": {"a": 4.496, "b": 8.139, "c": 6.616}, "sites": [["Mg", "2a", 0, 0.0695, 0], ["Hf", "2a", 0, 0.3204, 0.372], ["Hf", "2b", 0.5, 0.1686, 0.6824], ["Hf", "2b", 0.5, 0.429, 0.0401], ["Pt", "2a", 0, 0.3571, 0.7702], ["Pt", "2b", 0.5, 0.1556, 0.2807]]}}, "notes_on_the_results": {"notes": ["The relaxed crystal is itself among the listed phases, one from Alexandria.", "No lower state came from starting with parallel or opposed spins."]}, "run_times": {"relaxation_and_ground_state": ["The learned potential PET-MAD, first guess at the structure, which DFT may not use (12 atoms): 25 s on 4 vCPUs (AMD EPYC).", "Our DFT code, r²SCAN single point, 12 runs (12 atoms): from 23 s (144 k-points, light settings) to 1.8 min (144 k-points, spin-polarised, light settings) on 4 vCPUs, summing to 11 min.", "Our DFT code, r²SCAN relaxation (12 atoms, 160 k-points, 5 steps): 66 s on 4 vCPUs (Intel Xeon 6975P-C).", "Our DFT code, r²SCAN single point with band energies (12 atoms, 200 k-points, bands at 176 k-points): 2.2 min on 4 vCPUs (Intel Xeon 6975P-C).", "Our DFT code, r²SCAN single point with density of states (12 atoms, 108 k-points, 864-point k-mesh for the density of states): 91 s on 4 vCPUs (Intel Xeon Platinum 8488C).", "Our DFT code, r²SCAN+SOC single point with density of states (12 atoms, 108 k-points, 864-point k-mesh for the density of states): 81 s on 16 vCPUs (AMD EPYC).", "Together these used 85 vCPU-minutes."]}}